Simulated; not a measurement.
{"formula": "CdMnIn2Cl6", "space_group": "R-3", "property": "magnetocrystalline anisotropy and orbital moments", "method": {"name": "r²SCAN with spin–orbit coupling, in the projected form, by second variation", "program": "dft", "known_error": "On insulators with first-row d³ or high-spin d⁵ ions in our tests, it missed the measured anisotropy by up to 0.35 meV per magnetic atom. On eight of those in the DFT code, second variation missed by up to 0.13 meV, which was half of that crystal's measured value, and gave the wrong sign for one with a tiny anisotropy. r²SCAN has no unique form for spins that can tilt. On 60 random magnets with small cells, in the DFT code but with older PAW data and coarser k-meshes, the spin–orbit part in its multicollinear form, which we trust less, differed from the projected form's by a median of 21%, and had the other sign for 6. In the projected form, second variation came within 10% of self-consistent runs for 56 of the 58 of those that had both."}, "notes": ["Spin–orbit coupling is added to the collinear state by second variation. In r²SCAN the spin moments within atomic spheres are Mn ±4.42 μB. This calculation leaves out the U, so its moments and gap differ from the ground state's. Without spin–orbit coupling, and on a rough k-mesh, the gap is about 2.8 eV.", "The anisotropy is for 0 K, and includes the dipolar energy. We haven't tested the orbital moments against measurements.", "The remaining notes are on the crystal's structure and ground state.", "In our tests on five chlorides and bromides, the gap in r²SCAN with a U was up to 1.5 eV too narrow.", "r²SCAN+U+rVV10 can choose the wrong magnetic order, or give one to a crystal that really has none."], "caution": "Some of these results are doubtful; see the notes after them.", "values": {"anisotropy_constant_MJ_per_m3": 0.0027, "anisotropy_energy_meV_per_magnetic_atom": 0.0043, "easy_axis": "[0.96 1 0]", "hard_axis": "[1 −0.91 0.86]", "direction_is_clear_of_the_known_error": false, "orbital_moments_μB": {"spins along [0.96 1 0]": {"Mn": 0.004}, "spins along [1 −0.87 −0.54]": {"Mn": 0.004}}}, "structure": {"cell": {"a": 7.2, "c": 17.179}, "sites": [["Cd", "3a", 0, 0, 0], ["Mn", "3b", 0, 0, 0.5], ["In", "6c", 0, 0, 0.2538], ["Cl", "18f", 0.0083, 0.4437, 0.2496]], "relaxed_in": "r²SCAN+U+rVV10 (U = 1.7 eV on Mn)", "starting_structure": "a calculated one from the Alexandria database"}, "ground_state": {"method": "r²SCAN+U+rVV10", "program": "dft", "energy_above_hull_meV_per_atom": 31, "magnetic_order": "antiferromagnetic"}, "notes_on_the_results": {"notes": ["In the calculated order, spins are opposed in 2/3 of the Mn–Mn pairs at 7.08 Å and in 2/3 at 7.20 Å. The real crystal's pattern can be another.", "The easiest direction comes out as [0.96 1 0]. Spins along [1 −0.87 −0.54] cost 0.0043 meV per magnetic atom more, and along [1 −0.91 0.86], the hardest, 0.0247. The barrier between the first two is K = 0.0027 MJ/m³. K is less than semilocal functionals usually miss by in an insulator, so which direction is easier isn't settled. The order has less symmetry than the crystal, and this is for the domain whose spins are reversed by the shortest step along [211] and kept by that along [1 −1 −1].", "In meV per magnetic atom, the energy along [1 −0.87 −0.54] less that along [0.96 1 0] is made of +0.0038 from spin–orbit coupling in second variation and +0.0005 from the dipolar fields between the atoms (without a sample's shape). Half the change in each element's spin–orbit energy is Cd +0.0004, Mn +0.0021, In +0.0009, Cl +0.0004. That splits what two elements cause together equally between them, and would add up to the first part if second order were exact.", "Orbital moments are means over a site's atoms, projected on orthogonalised (Löwdin) atomic orbitals, in second variation, and positive where parallel to the atom's spin.", "The dipolar part is summed over the spin density of the run without spin–orbit coupling. It leaves out each atom's field on itself, taking an atom to be all the points that lie nearest to it. With touching spheres as the atoms, it would be +0.0003 meV per magnetic atom, in place of +0.0005.", "In its projected form, r²SCAN sees the spin density only along the direction that is being tested, so a tilt of the spins away from that direction has no exchange field.", "The finest k-mesh has 192 points, with a smearing of 0.05 eV. The directions are compared by their free energies at that smearing. The PAW data and the cutoff, of 528 eV, are the defaults of the DFT code."]}, "run_times": {"this_property": ["r²SCAN single point (20 atoms, 24 k-points, spin-polarised): 15 s on 8 vCPUs (Intel Xeon).", "NumPy and SciPy, dipolar sum over the spin density: 10 s on 8 vCPUs (Intel Xeon).", "r²SCAN single point with force-theorem magnetic anisotropy, continued from the converged state, 2 runs (20 atoms, 24 k-points, spin-polarised): 61 s and 2.9 min (192-point k-mesh for the non-self-consistent bands) on 8 vCPUs (Intel Xeon).", "Together these used 34 vCPU-minutes."]}}